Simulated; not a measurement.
{"material": "P-6m2 WN(10-10) on Cmcm YGe(111)", "family": "joints between two conductors", "design": {"substrate": "YGe", "film": "WN", "fit": 1}, "method": "One abrupt interface between two stoichiometric slabs in vacuum, at 0 K, with the film strained to the substrate. Indices are on the axes of each space group's standard setting. Each crystal was relaxed beforehand in r²SCAN+rVV10 in VASP. The learned potential PET-MAD ranked its faces and endings, and with D3 chose the arrangement, and but for magnetic metals and some other magnets set the film's thinning and inner displacements and each slab's far face, which DFT holds as they are. r²SCAN+rVV10 in our DFT code (PAW, 480 eV, dipole correction) relaxed up to 6 Å on each side of the interface, and the same atoms of each slab alone, for up to three pairs of endings. The values are those of the pair with the highest work of separation less the cost of its two cuts, which is the potential's less what the bare slabs gain in DFT.", "check_against_measurements": {"summary": "The works were compared with published values for 30 pairs. The 6 pairs of solid elements, whose values rest on estimated surface energies, were 0.27 J/m² off (root mean square), but the 24 of a metal on a carbide, nitride or boride, mostly measured as liquid drops and then raised by 28% (the median by which the solid metals' calculated surface energies exceed their liquids' measured surface tensions), were 1.3 J/m² too high on average, and their differences hardly beat predicting none (1.15 against 1.26 J/m²). The work functions of 41 faces, nearly all of elements, were 0.31 eV off, and 0.11 eV too low on average. Works between other compounds, and the distance, are unchecked. About a fifth of the library was added after this comparison: most of its magnets, ordered alloys and semimetals, every crystal of over 24 atoms, and those with Pr, Nd or a noble gas.", "properties": {"work of separation": {"bar": "missed, with an error in a change of 1.18 J/m², against a bar of 0.45 and 1.44 for predicting no change", "least_change_taken_as_resolved": "1.45 J/m²"}, "contact potential": {"bar": "missed, with an error in a change of 0.41 eV, against a bar of 0.30 and 0.82 for predicting no change", "least_change_taken_as_resolved": "0.45 eV"}}}, "warnings": ["Nothing tests how far the two crystals would react in time, or whether this interface could be grown. Other faces, endings or oxygen contents can give very different values."], "substrate": {"formula": "YGe", "space_group": "Cmcm", "lattice_lengths_A": [4.276, 10.685, 3.942], "face": "(111)", "cells_in_the_ending": 1, "outer_planes_before_relaxing": "YGe, YGe at 0.8 Å, YGe at 2.9 Å", "on_the_relaxed_bare_face": "each element's outermost atom lies at a depth of 0.0 Å for Ge and 0.3 Å for Y", "bare_work_function_eV": 3.76}, "film": {"formula": "WN", "space_group": "P-6m2", "lattice_lengths_A": [2.845, 2.845, 2.888], "face": "(10-10)", "cells_in_the_ending": 1, "outer_planes_before_relaxing": "N, W at 0.8 Å, N at 2.5 Å", "on_the_relaxed_bare_face": "each element's outermost atom lies at a depth of 0.0 Å for N and 0.7 Å for W", "note": "The lattice lengths are the unstrained crystal's, and the bare levels the strained film's.", "bare_work_function_eV": 5.1}, "fit": "8 cells of WN(10-10) on 2 of YGe(111), with [0001] along [1-10], in 64.4 Å² and 120 atoms; the film is strained by +0.5% and −2.5% in the plane and +1.0% along its normal", "values": {"work_of_separation_J_per_m2": 1.77, "shortest_distance_across_A": 2.34, "contact_potential_eV": 1.34}, "standard_errors": {}, "definitions": {"work_of_separation_J_per_m2": "The energy to part the interface into two relaxed slabs, with the film still strained.", "shortest_distance_across_A": "The shortest distance between an atom of the substrate and one of the film.", "contact_potential_eV": "The film's work function less the substrate's, on the bare faces that join."}, "search": ["the learned potential PET-MAD, with D3's dispersion, relaxed 32 placings, and has a work of separation of 1.56 J/m² for this one", "YGe ends, before relaxing and in one cell of its face, in YGe, YGe at 0.8 Å, YGe at 2.9 Å", "WN ends, before relaxing and in one cell of its face, in N, W at 0.8 Å, N at 2.5 Å"], "other_endings": [], "bonding": "shortest distance across 2.34 Å (N–Y, the film's atom first); contacts within 1.17 times their covalent radii and 0.7 Å of both atoms' shortest: N–Y 12.4 per nm² at 2.34–2.80 Å, W–Ge 3.1 per nm² at 2.71–2.82 Å, W–Y 3.1 per nm² at 2.88–3.15 Å", "structure": {"cell_A": [[5.755, 0.0, 0.0], [-2.577, 11.19, 0.0], [0.0, 0.0, 38.4]], "symbols": "Ge Y Y Ge Ge Y Y Ge Ge Y Y Ge Ge Y Y Ge Ge Y Y Ge Ge Y Y Ge Ge Y Y Ge Ge Y Y Ge Ge Y Y Ge Ge Y Y Ge W N W N W N W N W N W N W N W N W N W N W N W N W N W N W N W N W N W N W N W N W N W N W N W N W N W N W N W N W N W N W N W N W N W N W N W N W N W N W N W N", "substrate_atoms": 40, "positions_from_the_learned_potential_A": [[4.68, 0.44, 6.89], [0.3, 3.14, 7.14], [3.34, 5.41, 7.7], [3.19, 2.41, 7.7], [4.79, 3.33, 9.74], [4.56, 0.38, 9.87], [1.8, 2.56, 10.48], [3.14, 5.21, 10.63], [3.22, 0.52, 12.51], [4.55, 3.16, 12.66], [1.8, 5.33, 13.28], [1.54, 2.38, 13.43], [3.2, 3.29, 15.37], [2.99, 0.34, 15.43], [0.22, 2.54, 16.07], [1.59, 5.18, 16.19], [1.57, 0.48, 17.98], [3.0, 3.19, 18.61], [0.16, 5.41, 18.89], [0.24, 2.44, 18.93], [0.51, 6.04, 6.89], [1.89, 8.74, 7.14], [-0.83, 11.01, 7.7], [-0.98, 8.01, 7.7], [0.62, 8.93, 9.74], [0.39, 5.98, 9.87], [3.39, 8.15, 10.48], [-1.03, 10.8, 10.63], [-0.94, 6.11, 12.51], [0.39, 8.76, 12.66], [-2.36, 10.93, 13.28], [3.13, 7.98, 13.43], [-0.99, 8.89, 15.36], [-1.2, 5.93, 15.44], [1.8, 8.13, 16.06], [3.17, 10.77, 16.21], [3.09, 6.11, 18.06], [-1.24, 8.86, 18.7], [1.88, 11.09, 18.97], [1.57, 7.99, 18.82], [1.41, 7.92, 31.51], [2.89, 9.32, 30.78], [1.45, 9.32, 29.12], [2.92, 10.72, 28.26], [1.41, 7.92, 26.63], [2.88, 9.32, 25.79], [1.43, 9.3, 24.15], [2.93, 10.71, 23.36], [1.41, 7.9, 21.52], [2.95, 9.38, 20.84], [-1.47, 7.92, 31.51], [0.01, 9.32, 30.78], [-1.42, 9.32, 29.12], [0.05, 10.72, 28.26], [-1.47, 7.92, 26.63], [0.0, 9.32, 25.79], [-1.44, 9.3, 24.14], [0.02, 10.71, 23.36], [-1.49, 7.91, 21.71], [-0.06, 9.33, 20.84], [1.48, 10.72, 31.51], [5.54, 0.93, 30.78], [4.11, 0.93, 29.12], [-0.18, 2.32, 28.26], [1.48, 10.72, 26.63], [5.53, 0.92, 25.79], [4.1, 0.93, 24.15], [-0.16, 2.33, 23.29], [1.47, 10.67, 21.78], [5.48, 0.84, 20.96], [-1.4, 10.72, 31.51], [2.66, 0.93, 30.78], [1.23, 0.93, 29.12], [2.7, 2.32, 28.26], [-1.4, 10.72, 26.63], [2.65, 0.92, 25.79], [1.22, 0.94, 24.12], [2.72, 2.32, 23.3], [-1.38, 10.73, 21.68], [2.74, 0.91, 20.86], [4.13, 2.32, 31.51], [-0.14, 3.72, 30.78], [4.18, 3.72, 29.12], [-0.1, 5.12, 28.26], [4.13, 2.33, 26.63], [-0.15, 3.72, 25.79], [4.18, 3.7, 24.15], [-0.1, 5.12, 23.36], [4.13, 2.31, 21.68], [-0.16, 3.83, 20.91], [1.26, 2.32, 31.51], [2.74, 3.72, 30.78], [1.3, 3.72, 29.12], [2.77, 5.12, 28.26], [1.26, 2.33, 26.63], [2.73, 3.72, 25.79], [1.3, 3.7, 24.13], [2.77, 5.11, 23.39], [1.25, 2.32, 21.55], [2.75, 3.71, 20.89], [4.21, 5.12, 31.51], [-0.07, 6.52, 30.78], [-1.5, 6.52, 29.12], [-0.03, 7.92, 28.26], [4.21, 5.12, 26.63], [-0.07, 6.52, 25.79], [4.25, 6.53, 24.16], [-0.03, 7.92, 23.3], [4.19, 5.12, 21.73], [-0.11, 6.48, 20.93], [1.33, 5.12, 31.51], [2.81, 6.52, 30.78], [1.38, 6.52, 29.12], [2.85, 7.92, 28.26], [1.33, 5.12, 26.63], [2.8, 6.52, 25.79], [1.37, 6.53, 24.14], [2.84, 7.93, 23.33], [1.34, 5.13, 21.74], [2.83, 6.5, 21.0]], "relaxed_positions_A": [[4.68, 0.44, 6.89], [0.3, 3.14, 7.14], [3.34, 5.41, 7.7], [3.19, 2.41, 7.7], [4.79, 3.33, 9.74], [4.56, 0.38, 9.87], [1.8, 2.56, 10.48], [3.14, 5.21, 10.63], [3.22, 0.52, 12.51], [4.55, 3.16, 12.66], [1.8, 5.33, 13.28], [1.54, 2.38, 13.43], [3.24, 3.31, 15.39], [3.0, 0.36, 15.42], [0.25, 2.57, 16.08], [1.59, 5.2, 16.19], [1.62, 0.43, 17.99], [3.04, 3.16, 18.63], [0.15, 5.35, 18.89], [0.32, 2.38, 18.89], [0.51, 6.04, 6.89], [1.89, 8.74, 7.14], [-0.83, 11.01, 7.7], [-0.98, 8.01, 7.7], [0.62, 8.93, 9.74], [0.39, 5.98, 9.87], [3.39, 8.15, 10.48], [-1.03, 10.8, 10.63], [-0.94, 6.11, 12.51], [0.39, 8.76, 12.66], [-2.36, 10.93, 13.28], [3.13, 7.98, 13.43], [-0.96, 8.9, 15.38], [-1.19, 5.95, 15.44], [1.81, 8.17, 16.06], [3.18, 10.78, 16.22], [3.07, 6.07, 18.07], [-1.24, 8.83, 18.74], [1.92, 11.06, 18.99], [1.54, 7.95, 18.81], [1.39, 7.9, 31.53], [2.87, 9.3, 30.79], [1.43, 9.3, 29.14], [2.9, 10.7, 28.28], [1.39, 7.9, 26.64], [2.86, 9.3, 25.8], [1.42, 9.31, 24.17], [2.94, 10.69, 23.37], [1.4, 7.89, 21.52], [2.93, 9.37, 20.84], [-1.49, 7.9, 31.53], [-0.01, 9.3, 30.79], [-1.44, 9.3, 29.14], [0.03, 10.7, 28.28], [-1.49, 7.9, 26.64], [-0.02, 9.3, 25.8], [-1.46, 9.28, 24.16], [-0.03, 10.69, 23.37], [-1.5, 7.91, 21.74], [-0.09, 9.31, 20.86], [1.46, 10.7, 31.53], [5.52, 0.91, 30.79], [4.09, 0.91, 29.14], [-0.2, 2.3, 28.28], [1.46, 10.7, 26.64], [5.51, 0.9, 25.8], [4.08, 0.91, 24.15], [-0.16, 2.31, 23.32], [1.45, 10.66, 21.8], [5.46, 0.85, 20.96], [-1.41, 10.7, 31.53], [2.64, 0.91, 30.79], [1.21, 0.91, 29.14], [2.68, 2.3, 28.28], [-1.41, 10.7, 26.64], [2.64, 0.9, 25.8], [1.19, 0.91, 24.15], [2.66, 2.29, 23.34], [-1.4, 10.73, 21.68], [2.7, 0.89, 20.88], [4.12, 2.3, 31.53], [-0.16, 3.7, 30.79], [4.16, 3.7, 29.14], [-0.12, 5.1, 28.28], [4.11, 2.31, 26.64], [-0.17, 3.7, 25.8], [4.16, 3.69, 24.16], [-0.12, 5.1, 23.38], [4.11, 2.29, 21.73], [-0.18, 3.81, 20.91], [1.24, 2.3, 31.53], [2.72, 3.7, 30.79], [1.28, 3.7, 29.14], [2.75, 5.1, 28.28], [1.24, 2.31, 26.64], [2.71, 3.7, 25.8], [1.28, 3.7, 24.15], [2.77, 5.1, 23.41], [1.24, 2.32, 21.55], [2.75, 3.69, 20.9], [4.19, 5.1, 31.53], [-0.08, 6.5, 30.79], [-1.52, 6.5, 29.14], [-0.05, 7.9, 28.28], [4.19, 5.1, 26.64], [-0.09, 6.5, 25.8], [4.23, 6.51, 24.17], [-0.03, 7.91, 23.35], [4.17, 5.12, 21.72], [-0.13, 6.47, 20.94], [1.31, 5.1, 31.53], [2.79, 6.5, 30.79], [1.36, 6.5, 29.14], [2.83, 7.9, 28.28], [1.31, 5.1, 26.64], [2.79, 6.5, 25.8], [1.35, 6.5, 24.16], [2.8, 7.92, 23.36], [1.32, 5.11, 21.75], [2.84, 6.5, 21.02]], "largest_force_eV_per_A": 0.055}, "run_times": ["structure search with the learned potential PET-MAD and D3 (120 atoms): 117 s on 16 vCPUs (AMD EPYC).", "r²SCAN+rVV10 relaxation of a slab in our DFT code, 3 runs (40 to 120 atoms): 57 to 472 s each on 16 vCPUs (Intel Xeon).", "r²SCAN+rVV10 single point of a slab in our DFT code, 3 runs (40 to 120 atoms): 62 to 374 s each on 16 vCPUs (Intel Xeon)."]}